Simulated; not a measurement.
{"formula": "Na2BaSnTe4", "space_group": "I-42m", "property": "refractive index and optical absorption", "method": {"name": "r²SCAN+rVV10 by independent particles, moved to HSE06's gap, without excitons, local fields, phonons or spin–orbit coupling", "program": "dft", "known_error": "In our tests on 54 crystals with direct gaps over 1.2 eV, it missed the refractive index measured below the gap by 3% on average, while Abbe numbers were about a quarter too high, and absorption near the edge was often only half the measured."}, "notes": ["If p, d or f levels of Te form a band edge, spin–orbit coupling mixes them, which can brighten a weak or forbidden transition, though not one that parity forbids, and can shrink the spread between polarisations.", "The onsets share the error of HSE06's gap. In our tests on 150 semiconductors to which it gave 1 to 4 eV, HSE06 missed the measured gap by 0.3 eV on average, and was up to about 1 eV too narrow in ionic ones.", "Coordinates of k are in the reciprocal axes of the conventional cell.", "The remaining notes are on the crystal's structure and ground state.", "Without spin–orbit coupling, a narrow gap in r²SCAN+rVV10 of a compound of Sb, Te, Hg or Tl can be too wide as well as too narrow."], "caution": "Some of these results are doubtful; see the notes after them.", "values": {"refractive_index_at_long_wavelengths": 2.69, "electronic_permittivity": 7.25, "refractive_index_at_589_nm": 3.18, "refractive_index_at_589_nm_by_polarisation": {"across c": 3.23, "along c": 3.09}, "birefringence_at_long_wavelengths": 0.049, "birefringence_at_589_nm": 0.137, "abbe_number": null, "onset_of_direct_absorption_at_1_per_μm_eV": 2.01, "onset_above_band_gap_eV": 0.88, "onset_of_direct_absorption_at_10_per_μm_eV": 2.47, "direct_absorption_at_589_nm_per_μm": 1.5, "efficiency_of_an_ideal_solar_cell_0.5_μm_thick_by_direct_absorption_percent": 13.2}, "structure": {"cell": {"a": 7.946, "c": 8.451}, "sites": [["Na", "4c", 0, 0.5, 0], ["Ba", "2a", 0, 0, 0], ["Sn", "2b", 0, 0, 0.5], ["Te", "8i", 0.205, 0.205, 0.3189]], "relaxed_in": "r²SCAN+rVV10", "starting_structure": "a calculated one, made by putting other elements into a structure from the Materials Project or the Crystallography Open Database and relaxing it with the learned potential PET-OMat"}, "ground_state": {"method": "r²SCAN+rVV10", "program": "dft", "energy_above_hull_meV_per_atom": 0, "magnetic_order": "none"}, "notes_on_the_results": {"notes": ["Every transition is moved up by 0.39 eV, which makes the least direct gap 1.13 eV, as in HSE06. That is also its band gap.", "The transition across r²SCAN+rVV10's least direct gap, at the zone-boundary point k = (0, 0, 1), is forbidden or nearly so: its Kane energy 2|p|²/m is under 0.01 eV. The first transition at that point whose mean Kane energy is 1 eV or more lies 2.11 eV higher.", "Direct absorption that is under 1 per μm, but can still matter in a thick piece, begins at the least direct gap of 1.13 eV.", "Some polarisation reaches 1 per μm at 1.96 eV, and at 2.20 eV all of them do, a spread of 0.24 eV. By axis, it is first reached at 1.96 eV across c and 2.20 eV along c.", "Up to 8 eV, the mean ε₂, smoothed by 0.1 eV, has peaks of 9.0 at 2.8 eV and 13 at 4.9 eV.", "Light of 589 nm lies above the direct gap, so the index there is the real part of a complex one, which we haven't tested and which can change fast with the wavelength. The mean index rises by 0.5452 from 656 to 486 nm, for an Abbe number of 4.0, which doesn't count, since the crystal absorbs at or near those wavelengths.", "Sunlight (AM1.5G) offers 43.2 mA/cm² above the band gap of 1.13 eV, of which a film 500 nm thick on a mirror, with no reflection at its front, absorbs 17.6. With only the radiative loss of a perfect absorber with that gap, a film's efficiency would be 13.2%."]}, "run_times": {"this_property": ["HSE06 single point (8 atoms, 4×4×4 k-mesh): 17 s on 16 vCPUs (Intel Xeon).", "r²SCAN+rVV10 single point with independent-particle optics (8 atoms, 5×5×5 k-mesh, 105 bands, k·p interpolation between the k-points): 95 s on 4 vCPUs (Intel Xeon).", "r²SCAN+rVV10 single point with independent-particle optics (8 atoms, 5×5×5 k-mesh, 1 k-point for the optics, 19 empty bands): 39 s on 4 vCPUs (Intel Xeon).", "Together these used 13 vCPU-minutes."]}}